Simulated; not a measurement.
{"fragment": "CH2OH", "formula": "CH3O", "covered_by": "O*, 12 in the cell, or 11.8 a nm²", "face": "Ru(0001)", "about": "Part of a network of reactions for the thermal atomic layer deposition of Ru on itself. The slab was cut from the crystal at rev-vdW-DF2's lattice (a = 2.711, c = 4.276 Å), and is 6.4 Å thick, with its lowest 50% of atoms held. In rev-vdW-DF2's tests of this slab with Cl, CO and an adatom, a finer k-mesh than the energies' moved an energy of adsorption by up to 0.01 eV (0.5%), a wider cell (where the site was the same) by 0.01 eV (0.6%), and more held layers by 0.07 eV (3.3%), where the percentages are of those energies' mean size.", "method": "Plane-wave PAW DFT in our DFT code. rev-vdW-DF2 made the structures and vibrations, from starts that learned potentials proposed, and r²SCAN+rVV10, optB88-vdW and RPBE are single points on those structures. optB88-vdW is close kin to rev-vdW-DF2, so their agreement shows little. RPBE has no dispersion, so it binds large fragments too weakly, to the slab and to each other. A star marks what is adsorbed. Energies are electronic, with no zero-point energy unless they say so. PET-MAD ran with D3 dispersion. The slab is Ru64, with its lowest 32 atoms held, in a cell of 1.02 nm² by 22.5 Å, with a dipole correction. Its k-mesh is 2×2 shifted for structures and 3×3 shifted for energies, which are extrapolated from a Gaussian smearing of 0.2 eV. Each energy had a search for lower electronic states. rev-vdW-DF2's also tested for a magnet, and the other methods have spin only where it found one. In a bond or a structure the slab's atoms are marked (s) and the layer's (l), and z is from the slab's highest atom under the layer alone. Atoms count as bonded within 1.22 times the sum of their covalent radii plus 0.1 Å, and hollows of different stacking aren't told apart. Wavenumbers are with the slab held still, so by the reduced mass the stretch of a bond to one of its atoms is too low, by up to about half where that atom is much the lighter. The layer is held still too, so the stretch of a heavy atom's bond to one of its light atoms can be several times too low. The layer's copies are spectators, and whatever the equation names is added to them. Every structure has that same count, which stay whole on the slab but are arranged anew, and its energy is taken against the layer alone, as its own search arranged it, which needn't be the lowest way. What is added can squeeze the spectators into the rest of a small cell, which can cost more than on a wide face at this coverage. Only a metal atom that is added, bare or in a complex, may bond to spectators, and not if one of its ligands is their like. Any other bond to one counts as another species, and so as another step. Whether such a layer would form, or last at a process's temperature, isn't tested here.", "the_layer_alone_in_rev-vdW-DF2": {"copies_by_their_bonds": {"O to 3 Ru": 12}}, "known_errors": ["Against 9 binding energies of H, O and small molecules on Ru, Rh and Ir, derived from measurements, the mean absolute error was 0.33 eV (29% of the mean size) in rev-vdW-DF2, 0.49 (43%) in r²SCAN+rVV10, 0.33 (29%) in optB88-vdW and 0.29 (25%) in RPBE. In rev-vdW-DF2, all of them were too strong. RPBE's error is mostly that of NH₃ and two alkanes, which it binds too weakly or not at all. In rev-vdW-DF2, 7 differences between them of over 0.2 eV (0.61 on average) were 25% off, and 100% had the right sign. So rev-vdW-DF2 missed our pass mark (0.2 eV and 25%, with differences under 50% off and 85% right in sign). Trends between faces are barely tested. No measured case had a halogen, a precursor or a large ligand, or was on Mo or a compound.", "That check is of clean faces. Among spectators only two values were checked, water's binding among O on Ru and CO's barrier to burning among O on Rh (with 0.44 of a layer, against the measured 0.5), and the mean absolute error was 0.18 eV (20% of the mean size) in rev-vdW-DF2, 0.33 (37%) in r²SCAN+rVV10, 0.18 (21%) in optB88-vdW and 0.27 (30%) in RPBE. These are too few for a pass.", "A lower arrangement may exist. A fragment that is no step's reactant has seldom had such a start.", "Of 161 random states and tops on covered faces, a search twice as long from another seed found one lower by over 0.1 eV for 29 (18%), by 1.12 eV at most, and only a higher one for 25. It found one for 1 of the 2 that had none.", "In 14 random cases with no spin in the narrower cells, VASP's r²SCAN+rVV10 gave the saddles' heights over their two ends within 0.008 eV of this program's on average (1.0% of their mean size), and 0.04 eV at worst."], "search": "The learned potential PET-MAD relaxed 72 starts, and then 32 changes to the lowest. Some were set aside, as it bonded to a spectator (15 starts). Another learned potential relaxed the lowest again. DFT relaxed 5 of the proposed structures.", "reaction": "CH4(g) + H2O(g) → CH2OH* + 1.5 H2(g)", "its_energy_eV": {"covered": {"rev-vdW-DF2": 1.24, "r²SCAN+rVV10": 1.29, "optB88-vdW": 1.17, "RPBE": 2.06, "range": "0.89 eV, 62% of their mean size (0.12 eV without RPBE)", "signs": "agree"}, "clean": {"rev-vdW-DF2": 0.78, "r²SCAN+rVV10": 0.74, "optB88-vdW": 0.83, "RPBE": 1.71}}, "rise_from_the_clean_face_eV": {"rev-vdW-DF2": 0.46, "r²SCAN+rVV10": 0.55, "optB88-vdW": 0.35, "RPBE": 0.36, "range": "0.20 eV, 47% of their mean size (0.20 eV without RPBE)", "signs": "agree"}, "in_rev-vdW-DF2": {"bonded": "C to 1 Ru", "bonded_on_the_clean_face": "C to 2 Ru; H to 1 Ru; O to 1 Ru", "bonds_to_the_slab_Å": {"C1–Ru(s)": [2.23]}, "own_bonds_Å": {"C1–H2": 1.1, "C1–H3": 1.1, "C1–O4": 1.38, "O4–H5": 0.98}, "bader_charge_e": 0.08, "bader_charges_e": {"C1": 0.39, "H2": 0.05, "H3": 0.09, "O4": -1.04, "H5": 0.58}, "work_function_eV": {"the_layer_alone": 6.48, "with_it": 6.22}, "wavenumbers_cm-1": "83 115 150 199 382 508 705 991 1104 1165 1351 1413 2942 3043 3548", "to_the_nearest_spectators_Å": ["H5–O(l) 2.06", "H3–O(l) 2.33", "C1–O(l) 3.15"], "structure_Å": "C1 0.00 0.00 2.14; H2 -0.29 -1.03 2.41; H3 -0.78 0.73 2.37; O4 1.18 0.42 2.72; H5 1.82 -0.33 2.73; Ru(s) 0.02 0.00 -0.08; O(l) 2.59 -1.49 1.22; O(l) -2.70 1.57 1.36; O(l) -2.63 -1.44 1.17"}, "run_times": ["a search for a fragment's layers with the learned potential PET-MAD (82 atoms): 707 s on 16 vCPUs (AMD EPYC).", "anneals by molecular dynamics, and relaxations with a learned potential, and not DFT (76 atoms): 113 s on one shared H100.", "relaxations with a learned potential, and not DFT, 2 runs (76 to 81 atoms): 1 to 2 s each on one shared H100.", "rev-vdW-DF2 relaxation of a slab in our DFT code, 9 runs (76 to 81 atoms): 34 to 153 s each on 16 vCPUs (AMD EPYC, Intel Xeon).", "rev-vdW-DF2 single point on a slab in our DFT code, with a search for lower electronic states, 3 runs (76 to 81 atoms): 17 to 304 s each on 16 vCPUs (AMD EPYC).", "a search for a fragment's poses with the learned potential PET-MAD (69 atoms): 109 s on 16 vCPUs (AMD EPYC).", "a search for a fragment's poses among spectators with the learned potential PET-MAD (81 atoms): 228 s on 16 vCPUs (AMD EPYC).", "r²SCAN+rVV10 single point on a slab in our DFT code, with a search for lower electronic states, 2 runs (76 to 81 atoms): 132 to 139 s each on 16 vCPUs (AMD EPYC).", "optB88-vdW single point on a slab in our DFT code, with a search for lower electronic states, 2 runs (76 to 81 atoms): 44 to 89 s each on 16 vCPUs (AMD EPYC, Intel Xeon).", "RPBE single point on a slab in our DFT code, with a search for lower electronic states, 2 runs (76 to 81 atoms): 33 to 156 s each on 16 vCPUs (AMD EPYC, Intel Xeon).", "rev-vdW-DF2 force constants of an adsorbate by finite differences in our DFT code (81 atoms): 796 s on 16 vCPUs (Intel Xeon)."]}